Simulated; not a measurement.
{"formula": "C9H3Co2FO6", "space_group": "C2/c", "property": "magnetic ordering temperature, exchange couplings and magnons", "method": {"name": "r²SCAN+rVV10 fit to collinear orders' energies, with a classical Monte Carlo", "program": "The DFT code and UppASD 6.0.2", "known_error": "On insulators in our tests, it came within a quarter of the measured ordering temperature for 8 of 17, and was mostly too high."}, "notes": ["These values belong to the calculated collinear order, which may well not be the real one, and another order would have others.", "The couplings are from the energies of collinear orders, with the relaxed crystal held. 15 runs were made, in cells of up to 84 atoms. The k-meshes have 12 to 24 points.", "The model leaves out anisotropy, which can hold a collinear order against a small gain.", "The Curie–Weiss temperature is much rougher than an ordering temperature, and can have the wrong sign where couplings compete.", "A coupling's neighbours are the number of such pairs that an atom of its first site has, on average.", "With the same couplings, quantum spins S would have mean-field and Curie–Weiss temperatures (S + 1)/S times as large as these classical ones.", "The remaining notes are on the crystal's structure and ground state.", "Without a U, the gap in r²SCAN+rVV10 of a compound with moments on an open d shell can be several times too narrow.", "r²SCAN+rVV10 can choose the wrong magnetic order, or give one to a crystal that really has none."], "caution": "Some of these results are doubtful; see the notes after them.", "structure": {"cell": {"a": 10.492, "b": 18.817, "c": 5.024, "beta": 114.93}, "sites": [["Co", "8f", 0.1499, 0.0529, 0.1216], ["H", "4e", 0, 0.5384, 0.25], ["H", "8f", 0.1587, 0.2641, 0.1926], ["C", "4e", 0, 0.596, 0.25], ["C", "4e", 0, 0.7432, 0.25], ["C", "4e", 0, 0.8225, 0.25], ["C", "8f", 0.09, 0.2935, 1], ["C", "8f", 0.0937, 0.3673, 0.9946], ["C", "8f", 0.1968, 0.4098, 0.2409], ["O", "8f", 0.0717, 0.1471, 0.9903], ["O", "8f", 0.222, 0.3958, 0.4999], ["O", "8f", 0.2463, 0.0386, 0.8391], ["F", "4e", 0, 0.0109, 0.25]], "relaxed_in": "r²SCAN+rVV10", "starting_structure": "a measured one from the Crystallography Open Database"}, "values": {"neel_temperature_K": null, "mean_field_temperature_K": null, "curie_weiss_temperature_K": -26, "model_keeps_the_order": false, "magnon_bandwidth_meV": null, "mean_spins_with_what_they_induce_μB": {"Co": 3.0}, "chief_couplings": [{"pair": "Co–Co", "distance_Å": 3.2, "neighbours": 2, "spins": "parallel", "J_meV": -0.23}, {"pair": "Co–Co", "distance_Å": 3.48, "neighbours": 1, "spins": "opposed", "J_meV": -3.35}, {"pair": "Co–Co", "distance_Å": 3.73, "neighbours": 1, "spins": "opposed", "J_meV": 1.34}, {"pair": "Co–Co", "distance_Å": 3.87, "neighbours": 1, "spins": "opposed", "J_meV": -4.43}, {"pair": "Co–Co", "distance_Å": 5.02, "neighbours": 2, "spins": "parallel", "J_meV": 0.18}, {"pair": "Co–Co", "distance_Å": 6.02, "neighbours": 1, "spins": "opposed", "J_meV": -0.05}]}, "ground_state": {"method": "r²SCAN+rVV10", "program": "dft", "energy_above_hull_meV_per_atom": 171, "magnetic_order": "antiferromagnetic"}, "notes_on_the_results": {"notes": ["They are fitted to E = −Σ J e·e over pairs of unit vectors, so a positive J favours parallel spins. There are 8 couplings, out to 7.9 Å, which take in those of longer bonds. Of the couplings, 2 are too small to tell from none, and taken as none. The fit has no separate term for 3 bonds within that reach. The fit misses the energies by 0.02 meV per spin, where those energies span 6.5 meV per spin.", "All of one atom's couplings add up to: Co +6.38 meV. In such a sum each counts as positive where it favours this order. In the model, parallel spins lie 6.5 meV per spin above this order, with the structure held.", "Cooled in UppASD, the model ends in a spiral or canted state, 0.08 meV per spin below this order. That gain is 2.4% of the cooled state's energy. In that state the Co–Co pairs at 3.48 Å that are opposed in this order have a mean cosine of −0.73, and the Co–Co pairs at 3.73 Å that are opposed in this order have a mean cosine of +0.16.", "In a classical Monte Carlo (UppASD) the cooled state orders at 0.54 K, against 25 K in mean field. Since that state isn't the collinear order that was calculated, neither of its temperatures is given as a value. Its couplings of over a twentieth of the strongest join the spins only into chains. The Monte Carlo's figure then rests on what little holds the order together, and on the shape of the sample that was simulated, so it isn't given as a value. Whether and where the real crystal orders would also depend on quantum fluctuations and on the anisotropy, which is left out."]}, "run_times": {"this_property": ["r²SCAN+rVV10 single point, 15 runs (spin-polarised): from 22 s (42 atoms, 24 k-points) to 67 s (84 atoms, 18 k-points) on 16 vCPUs (AMD EPYC), summing to 10 min.", "UppASD, classical Heisenberg Monte Carlo temperature scan with the model's ground state (4 spins and 16 couplings per cell, supercells of some thousands of spins): 96 s on 16 vCPUs (Intel Xeon).", "Together these used 3.1 vCPU-hours."]}}